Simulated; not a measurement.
{"material": "amorphous SiO₂/largely crystalline HfO₂ with an oxide layer of 75% C and 25% Ag", "family": "dipole layers between amorphous silica and largely crystalline hafnia", "design": {"dopant": "C", "codopant": "Ag", "share": 25}, "added_cations_1e14_per_cm2": {"Ag": 1.81, "C": 5.44}, "method": "Learned potentials made this structure. NEP89 quenched the two films, and PET-MAD relaxed them, and then, with every mass set to 25 u, melted the middle of the stack at 5000 K, held it at 3200 K for 4.5 ps, cooled it to 1400 K in 9 ps and then to 100 K, and relaxed it. r²SCAN at 500 eV (PAW, Γ point, dipole correction) then relaxed it for up to 12 steps, towards 0.12 eV/Å. Atoms tagged 0 stayed where the potentials put them, and those tagged 2 moved as one body. The undoped stacks' and crystalline oxides' values were calculated beforehand in the DFT code, with the same PAW files. A threshold shift is the vacuum step of a blank, which is the same stack with a layer of HfO₂, less this stack's. In trials with C alone, no chain of bonds joined the silica to the hafnia in 12 of 16 cells. The shift of such a cell is that of two separate faces with the oxide between them, and not of a bonded gate stack. About half of the carbon was free CO₂.", "check_against_measurements": "This method missed its check: for six elements, differences between mean shifts were 0.32 V off, where 0.25 was allowed and predicting no change gives 0.44. That supports a large change's direction, and not its size. The other quantities are unchecked. No measured shift was compared for Ag. No measured shift was compared for C.", "limits": "There is no silicon channel, gate metal or fixed charge, and the layer was put at the interface by hand. The potentials have no explicit long-range electrostatics. PET-MAD's energies favour large dipoles more than r²SCAN's do, so it probably exaggerates differences between layers. The slab's free faces can set its gap. The melt's height is fixed by an assumed volume for each oxide, which the added thickness mostly repeats.", "note": "This is one small glass. Its step scatters from glass to glass by 0.6 to 1.2 V, depending on the layer, so only the mean of many is a prediction. A state's shares are as the DFT code divides it among the atoms, and another division would give other shares.", "zero_of_the_shifts": "The blank only adds HfO₂ to HfO₂, which should shift nothing, yet its vacuum step lies 0.26 ± 0.05 V from that of the stack with no layer, for an unknown cause. So the zero of these shifts is unsure by about that much, and those from the blank were mostly more negative than the measured ones.", "threshold_shift_of_all_cells_V": {"mean": -0.97, "standard_error": 0.121, "cells": 117, "mean_from_the_stack_with_no_layer": -0.696}, "r2SCAN": {"vacuum_step_hafnia_less_silica_eV": 1.521, "slab_gap_eV": 1.922, "highest_filled_state_shares": {"O": 0.58, "Si": 0.0, "Hf": 0.03, "C": 0.0, "Ag": 0.39}, "lowest_empty_state_shares": {"O": 0.64, "Si": 0.33, "Hf": 0.0, "C": 0.03, "Ag": 0.01}, "threshold_shift_V": -3.138, "largest_force_left_eV_per_angstrom": 1.367, "dopants": {"Ag": {"effective_coordination_number": 2.67, "oxygen_bond_angstrom": 2.235, "share_of_its_oxygens_on_Si": 0.0, "share_of_its_oxygens_on_Hf": 0.6}, "C": {"effective_coordination_number": 2.28, "oxygen_bond_angstrom": 1.205, "share_of_its_oxygens_on_Si": 0.14, "share_of_its_oxygens_on_Hf": 0.29}}, "Si_O_Si_bridges": 47, "oxygens_on_one_Si": 2, "O_O_bonds": 0}, "structure_from_the_learned_potentials": {"cell_angstrom": [10.5, 10.5, 30.0], "elements": "O O O O Si O Si O O O O O Si O O Si Si Si O Si Si O O O Si O Si O O Si O O O Si O O O O O Si Si O O Si O O O O O Si Si O O O O O O Si Si O Si O O O Si Si O O Si O O Si O O Hf Hf O O O O O O O O O Hf Hf O Hf O Hf Hf Hf Hf O O Hf O Hf O O O O O O O O Hf Hf O Hf Hf Hf O O O Hf O O O O O O Hf O Hf O O O O O O Hf Hf O O O Hf O O O O Hf Hf O O C O O O O O O Ag C C O Ag C O C C O O O", "tags": "101100001101111010111001000011101101111100010001011101000000111001010010112112121122211212111222212212111212222211222221211211111212212111122212111111111111111111111", "positions_angstrom": [[4.323, 8.402, 10.031], [8.443, 6.073, 7.85], [6.383, 5.152, 12.495], [5.288, 10.221, 11.908], [9.724, 2.888, 8.331], [2.887, 0.908, 8.036], [4.263, 3.494, 7.004], [10.034, 6.24, 5.84], [0.958, 9.201, 10.066], [1.484, 0.086, 12.225], [4.219, 4.968, 6.337], [9.988, 6.591, 10.252], [3.471, 1.815, 9.262], [5.017, 5.902, 10.372], [0.998, 6.025, 12.477], [7.697, 0.242, 5.861], [1.394, 1.599, 11.689], [8.454, 5.959, 6.217], [7.204, 1.542, 11.39], [2.449, 6.646, 12.074], [5.307, 6.218, 11.939], [3.634, 6.554, 8.198], [2.22, 6.694, 6.034], [10.285, 1.866, 11.705], [1.938, 1.7, 6.949], [7.77, 4.581, 5.627], [6.352, 8.117, 6.121], [4.83, 7.526, 5.976], [7.798, 5.3, 10.238], [5.595, 1.206, 11.336], [8.521, 3.582, 11.993], [3.028, 2.708, 6.248], [8.925, 8.853, 9.045], [9.073, 5.635, 9.275], [8.655, 2.882, 7.144], [8.989, 2.088, 9.565], [5.96, 7.724, 11.943], [3.858, 6.119, 12.731], [2.223, 1.893, 10.33], [8.738, 2.218, 11.161], [7.491, 9.409, 8.504], [9.236, 10.458, 5.418], [0.541, 7.594, 7.935], [1.14, 9.121, 11.683], [6.641, 9.567, 5.389], [3.904, 3.24, 8.596], [10.012, 4.357, 8.966], [6.687, 9.564, 9.912], [6.643, 8.289, 7.703], [3.88, 6.858, 9.709], [7.863, 5.032, 11.841], [2.377, 8.256, 12.28], [7.672, 0.173, 7.495], [10.291, 8.35, 12.2], [0.144, 10.117, 7.702], [0.609, 8.67, 5.534], [5.844, 3.1, 6.833], [0.024, 8.908, 8.783], [0.727, 7.261, 6.334], [7.322, 1.73, 5.309], [10.142, 6.758, 11.876], [2.33, 2.442, 12.818], [2.514, 6.451, 10.469], [1.306, 0.767, 5.777], [0.179, 10.134, 6.072], [5.575, 8.949, 10.926], [0.671, 2.4, 7.75], [8.839, 6.112, 12.567], [3.73, 6.478, 6.601], [7.495, 7.1, 5.575], [4.879, 1.272, 9.876], [7.357, 3.101, 6.215], [10.342, 3.539, 19.096], [2.325, 1.84, 20.826], [7.446, 7.106, 24.263], [1.27, 3.62, 20.54], [2.611, 0.062, 19.031], [8.594, 1.856, 24.691], [5.131, 3.425, 19.039], [8.92, 3.608, 22.878], [4.348, 5.477, 17.247], [10.306, 8.793, 20.87], [3.344, 5.353, 24.688], [0.946, 3.604, 22.685], [0.907, 8.856, 24.644], [3.783, 1.834, 19.39], [9.07, 1.878, 19.445], [8.595, 8.854, 24.691], [6.416, 3.6, 20.547], [6.195, 3.608, 22.678], [3.851, 8.859, 19.428], [8.994, 9.05, 19.307], [1.31, 7.077, 20.555], [7.446, 3.606, 24.264], [3.35, 8.86, 24.687], [6.154, 8.858, 24.632], [4.786, 8.858, 23.158], [7.592, 5.275, 20.774], [10.038, 8.857, 23.169], [3.349, 1.857, 24.687], [7.85, 3.591, 18.852], [3.665, 3.606, 22.87], [10.334, 0.225, 19.062], [9.779, 8.223, 17.397], [2.598, 7.425, 15.519], [3.67, 7.107, 22.878], [5.222, 7.233, 19.133], [4.785, 1.858, 23.157], [7.449, 0.105, 24.264], [0.905, 1.858, 24.646], [10.037, 1.858, 23.17], [2.199, 3.605, 24.268], [6.427, 0.145, 20.542], [0.146, 6.725, 18.803], [8.918, 7.11, 22.873], [6.149, 5.357, 24.635], [2.199, 7.106, 24.269], [6.196, 7.105, 22.676], [0.948, 7.109, 22.684], [5.076, 5.319, 20.944], [3.669, 0.109, 22.871], [2.342, 5.36, 20.779], [5.08, 0.112, 19.068], [2.204, 0.106, 24.269], [10.296, 1.845, 21.058], [6.554, 7.111, 20.572], [7.986, 9.531, 14.279], [7.588, 1.896, 20.823], [5.03, 1.84, 21.04], [0.902, 5.361, 24.636], [2.353, 8.839, 20.87], [8.592, 5.359, 24.688], [4.783, 5.356, 23.16], [3.867, 5.378, 19.178], [6.153, 1.859, 24.631], [5.055, 8.914, 21.064], [10.301, 5.394, 20.99], [9.057, 5.233, 19.355], [7.561, 8.949, 20.783], [8.922, 0.106, 22.878], [0.948, 0.106, 22.689], [6.197, 0.106, 22.678], [1.225, 0.091, 20.538], [10.033, 5.36, 23.163], [2.658, 3.585, 19.014], [9.438, 5.982, 17.155], [2.766, 1.011, 16.333], [4.515, 2.216, 12.157], [2.709, 7.152, 19.029], [3.862, 8.747, 16.941], [1.982, 0.451, 15.704], [3.564, 1.596, 16.95], [7.103, 7.481, 14.915], [4.035, 4.137, 15.762], [7.55, 8.503, 14.597], [9.955, 7.002, 17.677], [9.704, 3.532, 15.004], [6.419, 4.782, 17.409], [3.235, 8.05, 16.244], [1.308, 4.445, 15.351], [0.248, 3.998, 15.186], [3.632, 2.397, 13.13], [8.124, 7.13, 19.2], [3.991, 2.584, 14.279], [7.856, 0.199, 18.953]]}, "structure_after_r2SCAN": {"cell_angstrom": [10.5, 10.5, 30.0], "elements": "O O O O Si O Si O O O O O Si O O Si Si Si O Si Si O O O Si O Si O O Si O O O Si O O O O O Si Si O O Si O O O O O Si Si O O O O O O Si Si O Si O O O Si Si O O Si O O Si O O Hf Hf O O O O O O O O O Hf Hf O Hf O Hf Hf Hf Hf O O Hf O Hf O O O O O O O O Hf Hf O Hf Hf Hf O O O Hf O O O O O O Hf O Hf O O O O O O Hf Hf O O O Hf O O O O Hf Hf O O C O O O O O O Ag C C O Ag C O C C O O O", "tags": "101100001101111010111001000011101101111100010001011101000000111001010010112112121122211212111222212212111212222211222221211211111212212111122212111111111111111111111", "positions_angstrom": [[4.334, 8.399, 10.029], [8.443, 6.073, 7.85], [6.357, 5.108, 12.456], [5.307, 10.213, 11.897], [9.724, 2.888, 8.331], [2.887, 0.908, 8.036], [4.263, 3.494, 7.004], [10.034, 6.24, 5.84], [0.948, 9.214, 10.061], [1.482, 0.098, 12.212], [4.219, 4.968, 6.337], [9.964, 6.598, 10.255], [3.48, 1.811, 9.268], [4.994, 5.888, 10.369], [0.972, 6.039, 12.459], [7.697, 0.242, 5.861], [1.414, 1.618, 11.704], [8.454, 5.959, 6.217], [7.211, 1.534, 11.372], [2.424, 6.655, 12.072], [5.287, 6.195, 11.942], [3.634, 6.554, 8.198], [2.22, 6.694, 6.034], [10.3, 1.88, 11.688], [1.938, 1.7, 6.949], [7.77, 4.581, 5.627], [6.352, 8.117, 6.121], [4.83, 7.526, 5.976], [7.786, 5.278, 10.221], [5.593, 1.207, 11.339], [8.525, 3.581, 11.982], [3.028, 2.708, 6.248], [8.925, 8.85, 9.028], [9.067, 5.632, 9.282], [8.655, 2.882, 7.144], [8.996, 2.084, 9.559], [5.966, 7.692, 11.932], [3.832, 6.119, 12.71], [2.239, 1.9, 10.332], [8.747, 2.212, 11.16], [7.491, 9.409, 8.504], [9.236, 10.458, 5.418], [0.541, 7.594, 7.935], [1.125, 9.133, 11.687], [6.641, 9.567, 5.389], [3.904, 3.24, 8.596], [10.012, 4.357, 8.966], [6.7, 9.54, 9.915], [6.643, 8.289, 7.703], [3.872, 6.858, 9.715], [7.844, 5.022, 11.831], [2.365, 8.264, 12.258], [7.672, 0.173, 7.495], [10.271, 8.367, 12.181], [0.144, 10.117, 7.702], [0.609, 8.67, 5.534], [5.844, 3.1, 6.833], [0.024, 8.908, 8.783], [0.727, 7.261, 6.334], [7.322, 1.73, 5.309], [10.114, 6.774, 11.888], [2.332, 2.481, 12.81], [2.496, 6.468, 10.46], [1.306, 0.767, 5.777], [0.179, 10.134, 6.072], [5.586, 8.934, 10.937], [0.671, 2.4, 7.75], [8.8, 6.12, 12.551], [3.73, 6.478, 6.601], [7.495, 7.1, 5.575], [4.892, 1.262, 9.862], [7.357, 3.101, 6.215], [9.928, 4.187, 18.844], [1.915, 2.465, 20.577], [7.04, 7.738, 24.01], [0.844, 4.251, 20.301], [2.173, 0.697, 18.746], [8.188, 2.489, 24.438], [4.708, 4.057, 18.78], [8.514, 4.24, 22.625], [3.851, 6.116, 16.99], [9.904, 9.413, 20.573], [2.937, 5.985, 24.436], [0.54, 4.236, 22.432], [0.501, 9.488, 24.391], [3.376, 2.471, 19.166], [8.643, 2.518, 19.161], [8.189, 9.487, 24.438], [5.999, 4.246, 20.298], [5.788, 4.241, 22.426], [3.433, 9.496, 19.189], [8.576, 9.699, 19.033], [0.894, 7.721, 20.311], [7.04, 4.239, 24.012], [2.943, 9.492, 24.434], [5.747, 9.49, 24.379], [4.379, 9.491, 22.905], [7.179, 5.924, 20.547], [9.631, 9.489, 22.916], [2.942, 2.489, 24.434], [7.418, 4.261, 18.615], [3.259, 4.239, 22.617], [9.907, 0.867, 18.792], [9.448, 8.853, 17.193], [1.98, 7.726, 15.496], [3.264, 7.739, 22.625], [4.799, 7.87, 18.877], [4.379, 2.491, 22.905], [7.043, 0.737, 24.011], [0.498, 2.49, 24.393], [9.631, 2.49, 22.917], [1.793, 4.237, 24.015], [6.023, 0.779, 20.287], [-0.252, 7.265, 18.534], [8.512, 7.742, 22.62], [5.743, 5.99, 24.382], [1.793, 7.739, 24.016], [5.79, 7.737, 22.424], [0.542, 7.742, 22.431], [4.657, 5.953, 20.677], [3.263, 0.741, 22.618], [1.928, 6.0, 20.523], [4.653, 0.745, 18.816], [1.797, 0.738, 24.017], [9.878, 2.478, 20.78], [6.137, 7.76, 20.318], [7.916, 8.723, 14.426], [7.177, 2.535, 20.547], [4.629, 2.477, 20.783], [0.495, 5.993, 24.383], [1.951, 9.487, 20.622], [8.185, 5.991, 24.435], [4.376, 5.988, 22.907], [3.419, 6.011, 18.956], [5.747, 2.492, 24.378], [4.659, 9.546, 20.8], [9.89, 6.03, 20.74], [8.629, 5.878, 19.132], [7.165, 9.589, 20.518], [8.516, 0.739, 22.626], [0.541, 0.738, 22.436], [5.79, 0.738, 22.425], [0.798, 0.729, 20.278], [9.627, 5.992, 22.911], [2.231, 4.212, 18.778], [9.03, 6.643, 16.831], [2.271, 1.501, 16.321], [4.503, 2.184, 12.127], [2.272, 7.799, 18.777], [3.402, 9.176, 16.631], [1.436, 0.874, 15.826], [3.136, 2.193, 16.706], [6.615, 6.857, 14.895], [3.729, 4.629, 15.627], [7.283, 7.786, 14.677], [9.582, 7.609, 17.422], [9.031, 2.82, 16.511], [6.02, 5.478, 17.194], [2.699, 8.395, 16.107], [0.633, 3.786, 16.116], [-0.419, 3.33, 16.343], [3.65, 2.595, 13.072], [7.694, 7.762, 18.923], [4.042, 3.097, 14.104], [7.423, 0.829, 18.68]]}, "run_times": ["melt and quench of 2 cells with the learned potential PET-MAD, 64 runs (165 atoms): 2,186 to 5,695 s each on 4 vCPUs (AMD EPYC, Intel Xeon).", "r²SCAN relaxation, 126 runs (165 atoms): 220 to 1,682 s each on 16 vCPUs (AMD EPYC, Intel Xeon).", "HSE06 single point, 4 runs (165 atoms): 579 to 944 s each on 16 vCPUs (AMD EPYC, Intel Xeon)."]}